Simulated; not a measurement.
{"formula": "Rb6OSI2", "space_group": "Fm-3m", "property": "spin–orbit splittings at the band edges", "method": {"name": "r²SCAN with spin–orbit coupling", "program": "dft", "known_error": "In our tests on 11 semiconductors with no atom heavier than tellurium, r²SCAN's split-off energies were typically 5% under the measured ones (in Carrier and Wei, arXiv:cond-mat/0403409), while its gaps are usually too narrow, and its spin splittings have had only one test against measurement (Sakano et al., arXiv:1205.3005)."}, "notes": ["The bands, and so the gap, were made self-consistent with spin–orbit coupling, with no atom moved.", "The crystal has an inversion, which with time reversal keeps every level twofold, so no band's spins are split.", "The remaining notes are on the crystal's structure and ground state.", "The gap in r²SCAN+rVV10 is typically 20 to 30% too narrow, by our tests."], "values": {"r²SCAN_gap_without_the_coupling_eV": 1.32, "r²SCAN_gap_with_the_coupling_eV": 1.32, "valence_top_at": "Γ", "conduction_bottom_at": "Γ", "valence_split_off_energy_eV": 0.014, "valence_spin_splitting_meV": 0, "valence_spin_splitting_coefficient_α_eV_Å": 0, "conduction_spin_splitting_meV": 0, "conduction_spin_splitting_coefficient_α_eV_Å": 0}, "structure": {"cell": {"a": 11.697}, "sites": [["Rb", "24e", 0.2329, 0, 0], ["O", "4a", 0, 0, 0], ["S", "4b", 0.5, 0.5, 0.5], ["I", "8c", 0.25, 0.25, 0.25]], "relaxed_in": "r²SCAN+rVV10", "starting_structure": "a calculated one from the Alexandria database"}, "ground_state": {"method": "r²SCAN+rVV10", "program": "dft", "energy_above_hull_meV_per_atom": 61, "magnetic_order": "none"}, "notes_on_the_results": {"notes": ["Without the coupling, the valence edge at Γ is a threefold level. With it, the edge there is fourfold, counting spins, and a twofold level lies 14 meV lower, which is the split-off energy.", "Without the coupling, the conduction edge isn't a threefold level that lies clear of the other bands, so it gets no split-off energy."]}, "run_times": {"this_property": ["r²SCAN single point, 2 runs (10 atoms): 6 s (3×3×3 k-mesh) and 8 s (5×5×5 k-mesh) on 4 vCPUs (Intel Xeon).", "r²SCAN single point with band energies, 2 runs (10 atoms, 3×3×3 k-mesh): 6 s (bands at 2 k-points) and 17 s (bands at 22 k-points) on 4 vCPUs (Intel Xeon).", "r²SCAN+SOC single point with band energies (10 atoms, 3×3×3 k-mesh, with a search for the band edges over many further k-points): 12 s on 16 vCPUs (Intel Xeon).", "Together these used 5.7 vCPU-minutes."]}}